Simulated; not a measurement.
{"formula": "Hf6NiBi2", "space_group": "P-62m", "property": "electric field gradients and quadrupole couplings", "method": {"name": "r²SCAN", "program": "our DFT code", "known_error": "In our tests on 74 crystals, 83 quadrupole couplings of various elements lay typically 10% from the measured ones, and within 25% four times in five, though small ones can be far off."}, "notes": ["The gradients are for atoms at rest. Vzz is the tensor's principal value of largest size. A coupling is the size of eQVzz/h, for the isotope's tabulated quadrupole moment Q (Stone, IAEA, INDC(NDS)-0833, 2021, and for Bi arXiv:2503.19488). A site's number counts its element's sites in the structure's order. The gradients are calculated with harder PAW data than usual, which can change the gradients at elements other than Bi by about a tenth.", "Spin–orbit coupling is left out, which can move the gradients at and beside Hf and Bi. In our tests it moved some heavy elements' by next to nothing, and Bi's in Bi₂Se₃ by over half.", "The gradient at Ni is less sure than the known error says. In our repeats of gradients over 0.3 × 10²¹ V/m² that passed our other checks, our DFT code's and VASP's sizes differed by over a quarter at 17 of 48 sites of Ni and 12 of 44 of Ir, against 4% of all others."], "caution": "Some of these results are doubtful; see the notes after them.", "structure": {"cell": {"a": 7.776, "c": 3.664}, "sites": [["Hf", "3f", 0.3904, 0, 0], ["Hf", "3g", 0.7653, 0, 0.5], ["Ni", "1a", 0, 0, 0], ["Bi", "2d", "1/3", "2/3", 0.5]], "relaxed_in": "r²SCAN", "starting_structure": "a calculated one from the Materials Project"}, "values": {"sites": {"Hf1": {"Vzz_1e21_V_per_m2": 16.5, "asymmetry": 0.76, "isotope": "177Hf", "quadrupole_coupling_size_MHz": 1344, "highest_NQR_line_MHz": 270}, "Hf2": {"Vzz_1e21_V_per_m2": -9.82, "asymmetry": 0.19, "isotope": "177Hf", "quadrupole_coupling_size_MHz": 800, "highest_NQR_line_MHz": 171}, "Ni": {"Vzz_1e21_V_per_m2": 4.09, "asymmetry": 0.0, "isotope": "61Ni", "quadrupole_coupling_size_MHz": 16.0, "highest_NQR_line_MHz": 8.02}, "Bi": {"Vzz_1e21_V_per_m2": -1.86, "asymmetry": 0.0, "Vzz_axis": "along c", "isotope": "209Bi", "quadrupole_coupling_size_MHz": 18.9, "highest_NQR_line_MHz": 3.16}}}, "ground_state": {"method": "r²SCAN", "program": "our DFT code", "energy_above_hull_meV_per_atom": 0, "magnetic_order": "none"}, "notes_on_the_results": {"notes": ["By Löwdin's projections, Bi's p orbital along the axis of Vzz holds 1.20 electrons, and the two across it 1.23 each on average. These counts move charge from anions to cations, so they compare only between sites with like neighbours, and to about 0.03 electron. In our tests an imbalance of under 0.2 electron followed the gradient poorly.", "At Hf1, Hf2 and Ni, a coarser mesh of k-points may change the gradient by up to a quarter, or by 0.04 × 10²¹ V/m² where it is small."]}, "run_times": {"this_property": ["Our DFT code, r²SCAN single point with electric field gradients (9 atoms, 2,662 k-points, 800 eV cutoff): 1.9 min on 16 vCPUs (AMD EPYC).", "Our DFT code, r²SCAN single point with electric field gradients (9 atoms, 1,088 k-points, 800 eV cutoff): 3.4 min on 4 vCPUs (AMD EPYC).", "Our DFT code, r²SCAN single point (9 atoms, 686 k-points): 73 s on 4 vCPUs (AMD EPYC).", "Together these used 49 vCPU-minutes."]}}